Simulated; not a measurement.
{"fragment": "SiI2CH3", "formula": "SiCH3I2", "face": "C54-TiSi₂(131)", "about": "Part of a network of reactions for the thermal atomic layer deposition of TiSi2 on itself. The slab was cut from the crystal at rev-vdW-DF2's lattice (a = 4.805, b = 8.267, c = 8.541 Å), and is 7.5 Å thick, with its lowest 50% of atoms held and Si and Ti outermost. In rev-vdW-DF2 its surface energy is 10% above that of the lowest face that was tried, (111), at chemical potentials midway between those of the film's equilibria with its two neighbouring solids. In rev-vdW-DF2's tests of this slab with Cl, CO and an adatom, a finer k-mesh than the energies' moved an energy of adsorption by up to 0.01 eV (0.8%), a wider cell (where the site was the same) by 0.008 eV (0.5%), and more held layers by 0.01 eV (0.7%), where the percentages are of those energies' mean size. By rev-vdW-DF2's static energies this ending would take up more Si even at the film's Si-poor limit, so a lone fragment here binds to a face that would probably be partly covered. The film is taken to be this form of the crystal, though it may grow in another, or be amorphous.", "method": "Plane-wave PAW DFT. rev-vdW-DF2 made the structures and vibrations, from starts that learned potentials proposed, and r²SCAN+rVV10, optB88-vdW and RPBE are single points on those structures. optB88-vdW is close kin to rev-vdW-DF2, so their agreement shows little, and RPBE has no dispersion, so it binds large fragments too weakly. A star marks what is adsorbed. Each fragment is alone in its cell on a clean face, where a film that grows is crowded and rough. Energies are electronic, with no zero-point energy unless they say so. The slab is Ti24Si48, with its lowest 36 atoms held, in a cell of 1.11 nm² by 25 Å, with a dipole correction. Its k-mesh is 2×2 shifted for structures and 3×3 shifted for energies, which are extrapolated from a Gaussian smearing of 0.2 eV. Each energy had a search for lower electronic states. rev-vdW-DF2's also tested for a magnet, and the other methods have spin only where it found one. Free molecules and solids were relaxed in rev-vdW-DF2 too, in cells and meshes of their own, and each method has one cutoff for them and the slab. Atoms count as bonded within 1.22 times the sum of their covalent radii plus 0.1 Å, and hollows of different stacking aren't told apart. Wavenumbers are with the slab held still, so by the reduced mass the stretch of a bond to one of its atoms is too low, by up to about half where that atom is much the lighter.", "search": "The learned potential PET-MAD relaxed 112 starts, which were made by docking it at random sites. It then tried 64 changes to the lowest. Another learned potential relaxed 144 more starts. DFT relaxed 6 of the proposed structures.", "known_errors": ["Against 9 binding energies of H, O and small molecules on Ru, Rh and Ir, derived from measurements, the mean absolute error was 0.33 eV (29% of the mean size) in rev-vdW-DF2, 0.49 (43%) in r²SCAN+rVV10, 0.33 (29%) in optB88-vdW and 0.29 (25%) in RPBE. In rev-vdW-DF2, all of them were too strong. RPBE's error is mostly that of NH₃ and two alkanes, which it binds too weakly or not at all. In rev-vdW-DF2, 7 differences between them of over 0.2 eV (0.61 on average) were 25% off, and 100% had the right sign. So rev-vdW-DF2 missed our pass mark (0.2 eV and 25%, with differences under 50% off and 85% right in sign). Trends between faces are barely tested. No measured case had a halogen, a precursor or a large ligand, or was on Mo or a compound.", "A random 75 early fragments were searched again, about three times as hard and from another seed. In rev-vdW-DF2 that found a state over 0.1 eV lower (3% of a mean formation energy) in 6 of them, by at most 0.8 eV. The larger ones among them had had about 50 to 65 starts on PET-MAD, where later ones have 112."], "first_starts_that_became_something_else_on_PET-MAD": {"SiCH3* + 2 I*": 51, "SiICH3* + I*": 16}, "formation_energy_eV": {"reaction": "CH4(g) + SiH4(g) + 2 HI(g) → SiI2CH3* + 3.5 H2(g)", "rev-vdW-DF2": -3.79, "r²SCAN+rVV10": -3.77, "optB88-vdW": -3.81, "RPBE": -2.26, "range": "1.55 eV, 45% of their mean size (0.04 eV without RPBE)", "signs": "agree"}, "in_rev-vdW-DF2": {"bonded": "Si to 1 Si and 2 Ti; I to 1 Ti (×2)", "bonds_to_the_slab_Å": {"Si5–Ti(s)": [2.52, 3.04], "Si5–Si(s)": [2.89], "I6–Ti(s)": [2.72], "I7–Ti(s)": [2.83]}, "own_bonds_Å": {"C1–H2": 1.1, "C1–H3": 1.1, "C1–H4": 1.1, "C1–Si5": 1.89, "Si5–I6": 2.9, "Si5–I7": 2.79}, "bader_charge_e": -0.69, "bader_charges_e": {"C1": -0.71, "H2": 0.03, "H3": 0.03, "H4": 0.03, "Si5": 0.83, "I6": -0.45, "I7": -0.45}, "work_function_eV": {"clean": 4.38, "with_it": 4.43}, "d_band_centre_of_the_bonded_atoms_when_clean_eV": 1.04, "largest_move_of_a_slab_atom_Å": 0.14, "wavenumbers_cm-1": "32 39 49 69 90 104 113 137 143 162 197 229 653 738 753 1208 1388 1390 2934 3012 3041", "poses_and_their_eV_above_it_on_the_structures_mesh": [["Si to 1 Si and 2 Ti; I to 1 Ti (×2)", 0.0], ["Si to 1 Si; I to 1 Ti (×2)", 0.46]], "structure_Å": "C1 0.00 0.00 3.39; H2 -0.50 0.38 4.30; H3 1.06 0.30 3.41; H4 -0.06 -1.10 3.37; Si5 -0.78 0.63 1.79; I6 -0.75 3.37 2.74; I7 -3.44 0.45 2.60; Ti(s) 0.01 0.21 -0.57; Ti(s) -0.85 3.12 0.03; Si(s) -2.04 -1.19 -0.07; Ti(s) -4.51 -0.07 0.03"}, "doubts": ["Some of these results are doubtful; see the notes after them."], "notes_on_the_results": {"doubts": ["In DFT 2 of its 6 starts didn't stay whole, and the lowest of those became SiCH3* + 2 I*, so this minimum may be a high and short-lived one, whose energy is no guide to how strongly the face binds it."]}, "run_times": ["a search for a fragment's poses with the learned potential PET-MAD (79 atoms): 822 s on 16 vCPUs (Intel Xeon).", "relaxations with a learned potential, and not DFT (79 atoms): 21 s on one shared H100.", "rev-vdW-DF2 relaxation of a slab, 7 runs (72 to 79 atoms): 31 to 288 s each on 16 vCPUs (AMD EPYC, Intel Xeon).", "rev-vdW-DF2 single point on a slab, with a search for lower electronic states, 3 runs (72 to 79 atoms): 14 to 344 s each on 16 vCPUs (AMD EPYC).", "r²SCAN+rVV10 single point on a slab, with a search for lower electronic states, 2 runs (72 to 79 atoms): 104 to 146 s each on 16 vCPUs (AMD EPYC, Intel Xeon).", "optB88-vdW single point on a slab, with a search for lower electronic states, 2 runs (72 to 79 atoms): 31 to 39 s each on 16 vCPUs (AMD EPYC).", "RPBE single point on a slab, with a search for lower electronic states, 2 runs (72 to 79 atoms): 40 s each on 16 vCPUs (AMD EPYC, Intel Xeon).", "rev-vdW-DF2 force constants of an adsorbate by finite differences in the DFT code, 2 runs (79 atoms): 260 to 341 s each on 16 vCPUs (AMD EPYC)."]}